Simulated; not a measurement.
{"formula": "InAl7N8", "space_group": "Cm", "property": "a dopant's or impurity's charge states, levels and formation energy", "of": {"defect": "Ag on In's site"}, "series": ["Guests on In's site in InAl7N8 (Cm)", "Ag on In's site in different crystals"], "results": {"r²SCAN": {"method": {"name": "r²SCAN supercell at one k-point, searched from several starting structures in PBEsol, corrected for its size, and set against HSE06's band edges, with the energies of the states that are stable or nearly so from a larger supercell of 128 atoms", "program": "VASP 6.6.1 for the supercells and the alignment of the band edges, and our DFT code for the host's permittivities, gap in HSE06 and competing phases, with our own scripts for the search, the relaxations and the size correction", "known_error": "As it's run here, against 33 measured levels of 4d and 5d metals on a site (21 in Si or Ge), this method was 0.18 eV off on average, or 14% of the gap (35% at worst), and mostly too high, where guessing mid-gap is 26% off. Any that it didn't find in the gap (5) count as at its edge. That passed our mark. The tests of the method as it's run here weren't blind: the calculation, and our rules for which values count, were refined after results on those cases had been seen, though nothing was fitted to them. Localised holes have come out as much as 0.8 eV too deep, which for Zn in Ga₂O₃ was 108% of the measured depth. Formation energies were checked only for 8 interstitial 3d metals in Si, and were 0.43 eV (16%) from measured ones on average, and mostly too low.", "formation_energies": "They are VASP's, all raised by 0.05 eV, which is our DFT code's difference from it on single points at a charge of −2, each with its own elements. That is because VASP's PAW files here are lighter."}, "values": {"host_band_gap_in_HSE06_eV": 4.53, "stable_charges": [1, 0, -1, -2], "transition_levels": [{"charges": "+1/0", "above_valence_band_eV": 1.31, "below_conduction_band_eV": 3.22}, {"charges": "0/-1", "above_valence_band_eV": null, "below_conduction_band_eV": null}, {"charges": "-1/-2", "rests_on": "the carrier's orbital in the distorted cell without it, which avoids self-interaction", "above_valence_band_eV": 2.81, "below_conduction_band_eV": 1.72, "kind": "hole localised at the defect"}], "formation_energy_with_fermi_level_at_valence_band_top_eV": {"+2": 3.83, "+1": 3.52, "0": 4.83, "-1": 6.69, "-2": 9.49}, "formation_energy_with_fermi_level_in_mid_gap_eV": 4.42, "growth_for_these_energies": {"chemical_potentials_from_elements_at_0_K_eV": {"Ag": -0.19, "In": 0.0}, "in_equilibrium_with": ["the phases into which the crystal would decompose, in its place", "elemental In", "solid AgIn₂ (structure by analogy)", "solid InN from the Materials Project"]}, "unpaired_electrons": {"+1": 3, "0": 2, "-1": 1, "-2": 0}, "capture_of_a_carrier": {"charge_before": -1, "captures": "electron", "zero_phonon_line_eV": 1.72, "relaxation_energy_eV": 0.52, "mean_phonon_energy_meV": 82, "huang_rhys_factor": 6.3, "classical_barrier_to_nonradiative_capture_eV": 0.69, "emission_peak_if_radiative_eV": 1.2, "emission_width_at_300_K_eV": 0.51}}, "bader_charges": {"method": "Bader's partition of r²SCAN's density in our DFT code, on VASP's structures and spins, in units of e. They are usually much smaller than formal charges.", "by_the_cell's_charge": {"+1": {"guest": 0.73, "atom_that_it_replaces": 1.54, "nearest_neighbours": [{"element": "N", "count": 4, "mean_charge": -1.94, "in_the_perfect_crystal": -2.27}]}, "0": {"guest": 0.64, "atom_that_it_replaces": 1.54, "nearest_neighbours": [{"element": "N", "count": 4, "mean_charge": -2.08, "in_the_perfect_crystal": -2.27}]}, "−2": {"guest": 0.3, "atom_that_it_replaces": 1.54, "nearest_neighbours": [{"element": "N", "count": 4, "mean_charge": -2.33, "in_the_perfect_crystal": -2.27}]}}}, "second_code": {"method": "Our DFT code repeated the stable states in r²SCAN as single points on VASP's structures and spins, with its own PAW files and its own energies of the elements. It then searched each for a lower electronic state, with the spin free and the atoms held. The structures, the band edges, any change in a larger supercell and any hydrogen-like estimate are taken from the first calculation, so those aren't checked. For a localised carrier only the closed shell at its structure was repeated, since its energy is taken from that.", "levels_above_valence_band": {"(+1/0)": {"VASP_eV": 1.31, "dft_eV": 1.31, "difference_as_percent_of_the_gap": 0.0}, "(−1/−2)": {"VASP_eV": 2.81, "dft_eV": 2.78, "difference_as_percent_of_the_gap": -0.5}}, "formation_energy_from_the_elements_in_mid_gap": {"VASP_eV": 4.18, "dft_eV": 4.23, "difference_as_percent": 1.2}, "search_by_charge": {"+1": "It found no state more than 0.05 eV lower.", "0": "It found no state more than 0.05 eV lower.", "−2": "It found no state more than 0.05 eV lower."}}}, "HSE06": {"method": {"name": "HSE06 supercell at one k-point, with the atoms relaxed from where r²SCAN left them after a search in PBEsol, and also from where the other hybrid did, and corrected for its size, with r²SCAN's changes of energy in a larger supercell of 128 atoms", "program": "Our DFT code, after the semilocal runs in VASP 6.6.1, with our own scripts for the search, the relaxations and the size correction", "known_error": "As it's run here, against 33 measured levels of 4d and 5d metals on a site (21 in Si or Ge), this method was 0.12 eV off on average, or 10% of the gap (32% at worst), and mostly too high, where guessing mid-gap is 26% off. Any that it didn't find in the gap (6) count as at its edge. That passed our mark. The tests of the method as it's run here weren't blind: the calculation, and our rules for which values count, were refined after results on those cases had been seen, though nothing was fitted to them. It usually binds a localised hole less deeply than the study in r²SCAN does."}, "values": {"host_band_gap_eV": 4.54, "stable_charges": [1, 0, -1, -2], "transition_levels": [{"charges": "+1/0", "above_valence_band_eV": 1.07, "below_conduction_band_eV": 3.47}, {"charges": "0/-1", "above_valence_band_eV": 1.72, "below_conduction_band_eV": 2.82}, {"charges": "-1/-2", "above_valence_band_eV": 2.44, "below_conduction_band_eV": 2.1}], "capture_of_a_carrier": {"charge_before": -1, "captures": "electron", "zero_phonon_line_eV": 2.1, "relaxation_energy_eV": 0.5, "mean_phonon_energy_meV": 83, "huang_rhys_factor": 6.0, "classical_barrier_to_nonradiative_capture_eV": 1.27, "emission_peak_if_radiative_eV": 1.6, "emission_width_at_300_K_eV": 0.5}}}, "DD-RSH-CAM": {"method": {"name": "DD-RSH-CAM supercell at one k-point, with the atoms relaxed from where r²SCAN left them after a search in PBEsol, and corrected for its size, with r²SCAN's changes of energy in a larger supercell of 128 atoms", "program": "Our DFT code, after the semilocal runs in VASP 6.6.1, with our own scripts for the search, the relaxations and the size correction", "known_error": "As it's run here, against 31 measured levels of 4d and 5d metals on a site (21 in Si or Ge), this method was 0.17 eV off on average, or 13% of the gap (32% at worst), and mostly too high, where guessing mid-gap is 25% off. Any that it didn't find in the gap (6) count as at its edge. That passed our mark. It gave no value for 2 more. The tests of the method as it's run here weren't blind: the calculation, and our rules for which values count, were refined after results on those cases had been seen, though nothing was fitted to them. Localised holes have come out over 1 eV too deep, which for Li in MgO is over 150% of the measured depth."}, "values": {"host_band_gap_eV": 5.22, "stable_charges": [1, 0, -1, -2], "transition_levels": [{"charges": "+1/0", "above_valence_band_eV": 1.67, "below_conduction_band_eV": 3.55}, {"charges": "0/-1", "above_valence_band_eV": 2.26, "below_conduction_band_eV": 2.96}, {"charges": "-1/-2", "above_valence_band_eV": 2.89, "below_conduction_band_eV": 2.33}], "capture_of_a_carrier": {"charge_before": -1, "captures": "electron", "zero_phonon_line_eV": 2.33, "relaxation_energy_eV": 0.54, "mean_phonon_energy_meV": 83, "huang_rhys_factor": 6.5, "classical_barrier_to_nonradiative_capture_eV": 1.49, "emission_peak_if_radiative_eV": 1.79, "emission_width_at_300_K_eV": 0.52}}}}, "agreement": "The functionals r²SCAN, HSE06 and DD-RSH-CAM agree that this defect can turn positive (a donor level) or negative (an acceptor level), and that it is stable at a charge of +1, 0, −1 and −2. A level counts here however deep it is, and needn't dope the crystal. Of the levels that can be compared, (+1/0) differs most: r²SCAN, HSE06 and DD-RSH-CAM put it 29%, 24% and 32% of the way up their gaps, and differ by 8% of the gap. Levels that aren't settled in r²SCAN are left out of this comparison, and may differ more. These results aren't independent: the hybrids start from r²SCAN's structures and spins, or from each other's, and try no other charge, and r²SCAN takes HSE06's band edges.", "formation_energy_from_the_elements_in_mid_gap": {"about": "The guest comes from its element at 0 K, and any atom that it replaces returns to its own, so no compound limits their chemical potentials. The Fermi level is in the middle of HSE06's gap, and each method has its own lowest charge there. The elements have r²SCAN's structures and magnetic orders in each method, but for weak moments and moves worth under 0.05 eV, and any change that r²SCAN found in a larger supercell is added in each. Unless it's noted otherwise, the r²SCAN and rev-vdW-DF2 values are VASP's, shifted by our DFT code's difference from it on single points in r²SCAN. The HSE06 value comes from the same code and supercells as its levels, with no dispersion forces. The rev-vdW-DF2 value comes from single points in VASP on r²SCAN's structures and spins, at each charge within 0.5 eV of the lowest in r²SCAN. HSE06's and rev-vdW-DF2's formation energies haven't been checked against measurements.", "r²SCAN": {"program": "VASP, shifted towards our DFT code", "charge": -1, "energy_eV": 4.23}, "HSE06": {"program": "our DFT code", "charge": -1, "energy_eV": 4.34, "by_charge_with_fermi_level_at_valence_band_top_eV": {"+1": 3.82, "0": 4.9, "−1": 6.61, "−2": 9.06}}, "rev-vdW-DF2": {"no_value": "In r²SCAN the state in mid-gap has a localised carrier that this functional isn't expected to hold, so it wasn't run."}, "agreement": {"on_the_sign": "they agree", "spread_eV": 0.11, "spread_as_percent_of_the_mean_size": 3}}, "explaining_quantities": {"about": "These are for the first supercell, and the charges that came out stable, except those whose energy is only an estimate. Each functional relaxes from the last one's structure, and stops once it's predicted to gain under 8 meV more (16 in r²SCAN, after its first step), so distances may be a few hundredths of an Å off its own minimum, or still the last one's. One k-point can split bonds that should be equal, by as much as 6% for a soft centre in a narrow gap, and so a splitting of that size doesn't show a real distortion. A guest's move off its site may be false too. Orbitals are Kohn–Sham ones at the supercell's one k-point, which misses the band edges, and count from that functional's own valence-band top with no correction for the cell's charge, so they aren't transition levels. The nearest atoms needn't all be bonded.", "host_band_edges_on_r²SCAN's_structure_with_the_mean_potentials_aligned": {"r²SCAN": {"valence_band_top_eV": 0.0, "conduction_band_bottom_eV": 3.81}, "HSE06": {"valence_band_top_eV": -0.63, "conduction_band_bottom_eV": 3.9}}, "host_static_permittivity_in_r²SCAN_principal_values": [8.3, 8.3, 9.5], "r²SCAN": {"moments_and_shares": "within VASP's atomic spheres", "nearest_atoms_of_the_replaced_atom_Å": {"N": [2.08, 2.08, 2.09, 2.11]}, "by_charge": {"+1": {"nearest_atoms_Å": {"N": [2.12, 2.12, 2.12, 2.14]}, "guest_off_its_site_Å": 0.0, "largest_move_of_a_host_atom_Å": 0.04, "the_cell's_moment_μB": 3, "moment_on_the_guest_μB": 0.56, "highest_filled_orbital": {"eV": -0.08, "percent_on_the_guest": 19}, "lowest_empty_orbital": {"eV": 0.88, "percent_on_the_guest": 31}}, "0": {"nearest_atoms_Å": {"N": [2.12, 2.14, 2.14, 2.17]}, "guest_off_its_site_Å": 0.06, "largest_move_of_a_host_atom_Å": 0.1, "the_cell's_moment_μB": 2, "moment_on_the_guest_μB": 0.44, "highest_filled_orbital": {"eV": 0.79, "percent_on_the_guest": 34}, "lowest_empty_orbital": {"eV": 1.21, "percent_on_the_guest": 35}}, "-1": {"nearest_atoms_Å": {"N": [2.13, 2.13, 2.19, 2.2]}, "guest_off_its_site_Å": 0.07, "largest_move_of_a_host_atom_Å": 0.15, "percent_of_the_trapped_carrier_on_the_guest": 48}, "-2": {"nearest_atoms_Å": {"N": [2.2, 2.21, 2.24, 2.24]}, "guest_off_its_site_Å": 0.14, "largest_move_of_a_host_atom_Å": 0.21, "the_cell's_moment_μB": 0, "highest_filled_orbital": {"eV": 1.5, "percent_on_the_guest": 41}, "lowest_empty_orbital": {"eV": 4.92, "percent_on_the_guest": 1}}}}, "HSE06": {"moments_and_shares": "Hirshfeld's and Voronoi's, in our DFT code", "nearest_atoms_of_the_replaced_atom_Å": {"N": [2.08, 2.08, 2.08, 2.11]}, "by_charge": {"+1": {"nearest_atoms_Å": {"N": [2.11, 2.11, 2.11, 2.13]}, "guest_off_its_site_Å": 0.0, "largest_move_of_a_host_atom_Å": 0.04, "the_cell's_moment_μB": 3, "moment_on_the_guest_μB": 0.62, "highest_filled_orbital": {"eV": -0.14, "percent_on_the_guest": 6}, "lowest_empty_orbital": {"eV": 1.7, "percent_on_the_guest": 21}}, "0": {"nearest_atoms_Å": {"N": [2.12, 2.13, 2.13, 2.16]}, "guest_off_its_site_Å": 0.07, "largest_move_of_a_host_atom_Å": 0.1, "the_cell's_moment_μB": 2, "moment_on_the_guest_μB": 0.49, "highest_filled_orbital": {"eV": 0.81, "percent_on_the_guest": 21}, "lowest_empty_orbital": {"eV": 2.1, "percent_on_the_guest": 25}}, "-1": {"nearest_atoms_Å": {"N": [2.14, 2.14, 2.19, 2.19]}, "guest_off_its_site_Å": 0.07, "largest_move_of_a_host_atom_Å": 0.16, "the_cell's_moment_μB": 1, "moment_on_the_guest_μB": 0.29, "highest_filled_orbital": {"eV": 1.11, "percent_on_the_guest": 23}, "lowest_empty_orbital": {"eV": 2.27, "percent_on_the_guest": 29}}, "-2": {"nearest_atoms_Å": {"N": [2.2, 2.21, 2.23, 2.23]}, "guest_off_its_site_Å": 0.14, "largest_move_of_a_host_atom_Å": 0.22, "the_cell's_moment_μB": 0, "highest_filled_orbital": {"eV": 1.49, "percent_on_the_guest": 28}, "lowest_empty_orbital": {"eV": 5.69, "percent_on_the_guest": 1}}}}, "DD-RSH-CAM": {"moments_and_shares": "Hirshfeld's and Voronoi's, in our DFT code", "nearest_atoms_of_the_replaced_atom_Å": {"N": [2.08, 2.08, 2.08, 2.11]}, "by_charge": {"+1": {"nearest_atoms_Å": {"N": [2.14, 2.14, 2.15, 2.15]}, "guest_off_its_site_Å": 0.01, "largest_move_of_a_host_atom_Å": 0.06, "the_cell's_moment_μB": 3, "moment_on_the_guest_μB": 0.51, "highest_filled_orbital": {"eV": -0.18, "percent_on_the_guest": 0}, "lowest_empty_orbital": {"eV": 2.8, "percent_on_the_guest": 18}}, "0": {"nearest_atoms_Å": {"N": [2.13, 2.15, 2.15, 2.18]}, "guest_off_its_site_Å": 0.07, "largest_move_of_a_host_atom_Å": 0.11, "the_cell's_moment_μB": 2, "moment_on_the_guest_μB": 0.41, "highest_filled_orbital": {"eV": 0.87, "percent_on_the_guest": 18}, "lowest_empty_orbital": {"eV": 3.07, "percent_on_the_guest": 22}}, "-1": {"nearest_atoms_Å": {"N": [2.15, 2.14, 2.2, 2.21]}, "guest_off_its_site_Å": 0.06, "largest_move_of_a_host_atom_Å": 0.17, "the_cell's_moment_μB": 1, "moment_on_the_guest_μB": 0.28, "highest_filled_orbital": {"eV": 1.21, "percent_on_the_guest": 20}, "lowest_empty_orbital": {"eV": 3.22, "percent_on_the_guest": 28}}, "-2": {"nearest_atoms_Å": {"N": [2.21, 2.22, 2.23, 2.23]}, "guest_off_its_site_Å": 0.12, "largest_move_of_a_host_atom_Å": 0.22, "the_cell's_moment_μB": 0, "highest_filled_orbital": {"eV": 1.42, "percent_on_the_guest": 23}, "lowest_empty_orbital": {"eV": 6.45, "percent_on_the_guest": 1}}}}}, "structure": {"host": {"relaxed_in": "r²SCAN", "relaxed_by": "our DFT code", "cell": {"a": 10.17, "b": 6.315, "c": 7.464, "beta": 132.77}, "sites": [["In", "2a", 0, 0, 0], ["Al", "2a", 0.0872, 0, 0.6678], ["Al", "2a", 0.5008, 0, 0.0076], ["Al", "2a", 0.5767, 0, 0.6676], ["Al", "4b", 0.2497, 0.2528, 0.5039], ["Al", "4b", 0.3373, 0.2498, 0.1753], ["N", "2a", 0.2086, 0, 0.0022], ["N", "2a", 0.277, 0, 0.6695], ["N", "2a", 0.6919, 0, 0.0059], ["N", "2a", 0.7506, 0, 0.6437], ["N", "4b", 0.0273, 0.2674, 0.1858], ["N", "4b", 0.439, 0.2528, 0.5054]], "starting_structure": "an ordered model of a disordered alloy, made by putting other elements into a structure from the Materials Project or the Crystallography Open Database and relaxing it with the learned potential PET-OMat"}, "defect_in_r²SCAN": {"supercell_vectors_Å": [[-5.07, 6.315, 5.478], [5.07, 6.315, -5.478], [-5.1, 6.315, -5.481]], "the_16_nearest_atoms_from_the_guest_by_charge_Å": {"+1": [["N", -0.75, 0.0, -1.98], ["N", -0.68, -1.72, 1.04], ["N", -0.68, 1.72, 1.04], ["N", 2.14, 0.0, 0.02], ["Al", -0.01, -1.59, -2.7], ["Al", -0.01, 1.59, -2.7], ["Al", 2.52, -1.6, 0.98], ["Al", 2.52, 1.61, 0.98], ["Al", 2.56, 0.0, -1.84], ["Al", 0.0, -3.16, 0.02], ["Al", -0.01, 3.16, 0.02], ["Al", -2.58, -1.56, 0.96], ["Al", -2.58, 1.56, 0.96], ["N", -3.19, 0.0, 0.04], ["Al", 0.0, 1.57, 2.79], ["Al", 0.0, -1.57, 2.79]], "0": [["N", -0.72, 0.0, -2.0], ["N", -0.63, 1.7, 1.12], ["N", -0.63, -1.71, 1.12], ["N", 2.17, 0.0, 0.08], ["Al", 0.0, 1.55, -2.66], ["Al", 0.0, -1.55, -2.66], ["Al", 2.57, 0.0, -1.78], ["Al", -2.51, 1.56, 1.02], ["Al", -2.58, 0.0, -1.77], ["Al", -2.51, -1.56, 1.02], ["Al", 0.02, 3.13, 0.08], ["Al", 0.02, -3.14, 0.08], ["N", -3.15, 0.0, 0.08], ["Al", 2.54, 1.59, 1.03], ["Al", 2.54, -1.59, 1.03], ["Al", 0.03, 1.58, 2.84]], "-1": [["N", -0.77, -1.69, 1.05], ["N", -0.77, 1.69, 1.05], ["N", -0.84, 0.0, -2.03], ["N", 2.2, 0.0, -0.01], ["Al", 2.47, -1.56, 0.95], ["Al", 2.47, 1.56, 0.95], ["Al", 2.49, 0.0, -1.82], ["Al", -0.11, -1.53, -2.71], ["Al", -0.1, -3.11, 0.03], ["Al", -0.11, 1.54, -2.71], ["Al", -0.1, 3.11, 0.03], ["Al", -0.08, -1.58, 2.75], ["Al", -0.08, 1.58, 2.75], ["Al", -2.63, -1.55, 0.94], ["Al", -2.62, 1.55, 0.94], ["Al", -2.68, 0.0, -1.82]], "-2": [["N", 2.2, 0.0, 0.07], ["N", -0.94, 0.0, -1.99], ["N", -0.84, 1.74, 1.13], ["N", -0.84, -1.74, 1.13], ["Al", 2.42, 0.0, -1.75], ["Al", 2.39, 1.56, 1.01], ["Al", 2.39, -1.56, 1.01], ["Al", -0.17, -1.53, -2.61], ["Al", -0.17, 1.53, -2.61], ["Al", -0.17, 3.1, 0.12], ["Al", -0.17, -3.1, 0.12], ["Al", -0.16, 1.58, 2.79], ["Al", -0.16, -1.58, 2.79], ["Al", -2.65, -1.55, 1.01], ["Al", -2.65, 1.55, 1.01], ["Al", -2.75, 0.0, -1.74]]}}}, "notes": {"on all the methods": ["Charges from +4 to −4 were calculated, in a supercell of 64 atoms whose images lie 9.8 Å apart. There, at one mean-value k-point, away from Γ, VASP relaxed 85 defect structures with PBEsol, and then, with r²SCAN, the best at each charge that the defect held. A relaxation stops, often at its first step in the second functional, once it is predicted to gain under 4 meV more in the first or 8 meV in the second (16 after its first step), and that gain is counted. One that runs out of steps may have up to 50 meV left. The size correction (after Kumagai and Oba) uses a static permittivity of 8.3 to 9.5 by axis. Of the structures in PBEsol, 28 began from random distortions, at charges of +2, +1, 0, −1 and −2. Where PBEsol left other forms near the best there, the lowest few were relaxed in r²SCAN too. Last, two in PBEsol began from the best structure of a nearby charge. That stage found no clearly lower state that is counted.", "Only the nearest neighbours are listed, so longer bonds may be left out.", "Every value leaves out spin–orbit coupling, which in r²SCAN hardly changes the host's gap.", "The host was relaxed with its symmetry kept. On a coarser k-mesh that both codes took, VASP's gap with the supercell's PAW files differs from our DFT code's in HSE06 by −0.011 eV (−0.2%), and in DD-RSH-CAM by −0.041 eV (−0.8%). The conduction-band bottom is set by our DFT code's gap, so depths below it from VASP's cells would change by as much against VASP's own.", "DD-RSH-CAM's share of exact exchange comes from the electronic permittivity in r²SCAN, and wasn't made self-consistent. Fitted to the screening in the random-phase approximation on r²SCAN's bands, its inverse range is 1.43 Å⁻¹.", "The search can still miss a lower structure. In 91 settled defects of a random sample, twelve further random starting structures at each charge that they held lowered the least energy at some Fermi level by over 0.1 eV in 11, in r²SCAN's first supercell. The median of those falls was 0.4 eV (17% of the gap), and the largest 1.9 eV. Counting unstable charges too, 27 of 424 states fell by over 0.1 eV. This record's values include no such further random structures.", "To scale any error here, 0.1 eV is 2.2% of this crystal's gap in HSE06. The tests and other runs of ours that the methods' notes cite mostly used earlier builds of the programs."], "on r²SCAN": ["Aligned by the mean electrostatic potential, HSE06's valence-band top lies 0.63 eV below r²SCAN's, and its conduction-band bottom 0.09 eV above r²SCAN's, whose gap is 3.81 eV with the supercell's settings. Unless it is said below, a deep level stays put while those edges move, so its depth changes by that edge's shift.", "With r²SCAN, VASP also relaxed the states that are stable or nearly so in a larger supercell, of 128 atoms whose images lie 12.0 Å apart, and corrected them likewise. That changed their energies by +0.05 eV at +1, +0.12 eV at 0, +0.09 eV at −1, +0.07 eV at −1 with the hole trapped and +0.01 eV at −2. The results include those changes, while the structures and the relaxation that follows a capture are the first cell's. Any other charge takes the change of the nearest one that was repeated without a trapped carrier. Counting from the valence-band top, the first cell alone gave (+1/0) at 1.25 eV; (0/−1) unsettled at 1.90 eV; (−1/−2) at 2.87 eV.", "The level (0/−1) isn't settled, since if the localised hole comes out too deep, it comes out too near the valence band. The crossing (0/−2) doesn't depend on that, and lies 2.33 eV above the valence-band top. At the level (−1/−2) the hole is localised on a single Ag (one with 4 N neighbours). Its energy is taken from the orbital that it empties, in the distorted cell with that orbital filled, since r²SCAN would spread it out, and moves with the valence-band top from r²SCAN to HSE06.", "At a charge of −2, it has 4 N at 2.20 to 2.24 Å, where In had 4 N at 2.08 to 2.11 Å. At a charge of 0, with two unpaired electrons and 79% of the atoms' spin on one Ag and three N, it has 4 N at 2.12 to 2.17 Å, where In had 4 N at 2.08 to 2.11 Å. At a charge of +1, with three unpaired electrons and 82% of the atoms' spin on one Ag and four N, it has 4 N at 2.12 Å, where In had 4 N at 2.08 to 2.11 Å. At a charge of −1 the defect has the localised hole. 48% of its orbital is on one Ag, with 36% in all on two N nearby. The Ag's 4 bonds to N, of 2.20 to 2.24 Å, shorten by between 0.00 and 0.10 Å.", "By these energies the crystal can't form from N₂ at 1000 K and 1 bar (−1.03 eV for N), so, of the growths that its competing phases allow, the one that needs the least of that gas is taken, whether or not it is the best. These energies put the crystal 45 meV per atom above its competing phases of other formulas, so it is taken as level with them, which narrows the chemical potentials' range or fixes them.", "At a charge of −1 the defect can capture an electron from the conduction-band bottom, which frees 1.72 eV. The atoms then move, by 1.2 amu^½ Å in mass-weighted distance, and give 0.52 eV to phonons, so the emission peaks at 1.20 eV. Of that relaxation, 0.23 eV is the correction for the cell's size, mostly for the ions' polarisation beyond it. The motion and its forces are only those within the cell. By the forces that set off that motion, the phonons' mean energy is 82 meV, and so the Huang–Rhys factor is 6.3. That makes the band 0.49 eV wide at half its height in the cold, and 0.51 eV at 300 K. The two states' parabolas cross 0.69 eV up, which is the classical barrier to capture without light. Any error in HSE06's gap passes into these energies. Stiff modes rule the phonons' mean energy, so the Huang–Rhys factor is a lower bound. This isn't the light of a transition within Ag's own d or f shells, which wasn't calculated. In our tests of an earlier version of this method in GaN, emission peaks were 0.15 to 0.9 eV too low, or 4 to 26% of its gap.", "Where Ag has a partly filled d or f shell, its levels are less sure, since r²SCAN misplaces such a shell.", "These numbers aren't settled, and are only for information. Counted from the valence-band top, the runs put the level (0/−1) at 1.85 eV.", "With the Fermi level at the valence-band top, the formation energy is 5.38 eV at a charge of +4 and 5.29 eV at +3. By these runs those charges are never stable, and in a larger cell the defect may not keep them.", "HSE06 often makes so wide a gap too narrow, by a few tenths of an eV or, in the widest, by over 2 eV, so levels may lie further from one edge or both than is given, and one just inside the true gap may be missed. The edges' error also passes into the formation energies of charged states, and of those with a shallow or localised carrier.", "The chemical potentials rest on energies at 0 K in r²SCAN, by our DFT code, of the elements, the host and any competing phases, each relaxed within its symmetry and searched for lower magnetic states in small cells. Those phases were picked from lists of known and predicted crystals by earlier calculations and learned potentials' estimates, so one may have been missed. Unmeasured cells that seem to be only the host with a little of the guest weren't counted."], "on HSE06": ["Our DFT code then relaxed the perfect cell and nine of the defect's structures in HSE06, on the same lattice. The perfect cell's atoms moved by up to 0.01 Å, which gained 0.01 eV, and the defect's structures were given the same moves beforehand. The valence-band top and the gap of 4.54 eV are HSE06's by our DFT code for the crystal's own cell, whose atoms were relaxed likewise, but on a k-mesh and with its symmetry kept. That widened the gap by 0.01 eV.", "At each structure's end our DFT code searched for a lower electronic state, with the net spin free. The atoms were held in that search, so it can miss a state that is lower only once they have moved. At a charge of +2 the state that counts is that search's, with opposed moments and no net spin, and lies 0.48 eV below the state with no net spin from which the search began, which is part of its gain on relaxing.", "At a charge of +3 the defect was also relaxed from the structure and spin that it has in DD-RSH-CAM, which gave no clearly lower state that it holds tightly.", "With r²SCAN, VASP also relaxed the states that are stable or nearly so in a larger supercell, of 128 atoms whose images lie 12.0 Å apart, and corrected them likewise. That changed their energies by +0.05 eV at +1, +0.12 eV at 0, +0.07 eV at −1 and +0.01 eV at −2. HSE06 wasn't run in that cell, and its energies at those charges are given the same changes. Any other charge takes the change of the nearest one that was repeated without a trapped carrier. Where its own hole is spread and not trapped, that state takes the change of the one without it.", "As the Fermi level rises through the gap, the defect's charge goes from +1 to 0, then −1, then −2. (+1/0) lies 1.07 eV above the valence-band top and 3.47 eV below the conduction-band bottom. (0/−1) lies 1.72 eV above the valence-band top and 2.82 eV below the conduction-band bottom. (−1/−2) lies 2.44 eV above the valence-band top and 2.10 eV below the conduction-band bottom.", "Counting from the valence-band top, the study from r²SCAN's energies, in HSE06's gap of 4.53 eV on r²SCAN's structure, has (+1/0) at 1.31 eV; (0/−1) unsettled at 1.85 eV; (−1/−2) at 2.81 eV. That study's energy at a charge of −1 isn't plain r²SCAN's, whose self-interaction tends to spread a carrier. The trapped hole's energy is taken from its orbital, as calculated in the same structure without that carrier.", "At a charge of −2, it has 4 N at 2.20 to 2.23 Å, where In had 4 N at 2.07 to 2.10 Å. At a charge of −1, with one unpaired electron and 78% of the atoms' spin on one Ag and two N, it has 4 N at 2.14 to 2.19 Å, where In had 4 N at 2.07 to 2.10 Å. At a charge of 0, with two unpaired electrons and 77% of the atoms' spin on one Ag and three N, it has 4 N at 2.12 to 2.16 Å, where In had 4 N at 2.07 to 2.10 Å. At a charge of +1, with three unpaired electrons and 79% of the atoms' spin on one Ag and four N, it has 4 N at 2.11 Å, where In had 4 N at 2.07 to 2.10 Å.", "The defect's own relaxation in HSE06 gained 0.12 eV at +4, 0.04 eV at +3, 0.51 eV at +2, 0.01 eV at +1, 0.01 eV at 0, 0.01 eV at −1 and 0.00 eV at −2. With self-interaction taken out, the study in r²SCAN traps a hole 2.81 eV from the valence-band top, at a charge of −1. Methods can differ by half an eV or more on such a carrier, even on one structure.", "At a charge of −1 the defect can capture an electron from the conduction-band bottom, which frees 2.10 eV. The atoms then move, by 1.0 amu^½ Å in mass-weighted distance, and give 0.50 eV to phonons, so the emission peaks at 1.60 eV. Of that relaxation, 0.21 eV is the correction for the cell's size, mostly for the ions' polarisation beyond it. The motion and its forces are only those within the cell. By the forces that set off that motion, the phonons' mean energy is 83 meV, and so the Huang–Rhys factor is 6.0. That makes the band 0.48 eV wide at half its height in the cold, and 0.50 eV at 300 K. The two states' parabolas cross 1.3 eV up, which is the classical barrier to capture without light. Any error in HSE06's gap passes into these energies. Stiff modes rule the phonons' mean energy, so the Huang–Rhys factor is a lower bound. This isn't the light of a transition within Ag's own d or f shells, which wasn't calculated. This hybrid's light, as it's calculated here, wasn't checked against measurement.", "Where Ag has a partly filled d or f shell, its levels are less sure, since its starting structures and spins come from semilocal functionals, and a hybrid too can misplace such a shell.", "HSE06 often makes so wide a gap too narrow, by a few tenths of an eV or, in the widest, by over 2 eV, so levels may lie further from one edge or both than is given, and one just inside the true gap may be missed.", "The search can miss holes that are trapped on separate anions, and the hybrid was given a further start for them only where its notes say so, on one choice of atoms. So a state with several holes may lie lower than any here, by some tenths of an eV or more, which would move or add levels on the valence band's side."], "on DD-RSH-CAM": ["Our DFT code then relaxed the perfect cell and eight of the defect's structures in DD-RSH-CAM, on the same lattice. The perfect cell's atoms moved by up to 0.01 Å, which gained 0.01 eV, and the defect's structures were given the same moves beforehand. The valence-band top and the gap of 5.22 eV are DD-RSH-CAM's by our DFT code for the crystal's own cell, whose atoms were relaxed likewise, but on a k-mesh and with its symmetry kept. That widened the gap by 0.01 eV. DD-RSH-CAM's share of exact exchange falls from 100% at short range to 22% at long range, which is the inverse of the crystal's electronic permittivity, and is half way between at 0.3 Å.", "At each structure's end our DFT code searched for a lower electronic state, with the net spin free. The atoms were held in that search, so it can miss a state that is lower only once they have moved. At a charge of +2 the state that counts is that search's, with opposed moments and no net spin, and lies 1.01 eV below the state with no net spin from which the search began, which is part of its gain on relaxing.", "With r²SCAN, VASP also relaxed the states that are stable or nearly so in a larger supercell, of 128 atoms whose images lie 12.0 Å apart, and corrected them likewise. That changed their energies by +0.05 eV at +1, +0.12 eV at 0, +0.07 eV at −1 and +0.01 eV at −2. DD-RSH-CAM wasn't run in that cell, and its energies at those charges are given the same changes. Any other charge takes the change of the nearest one that was repeated without a trapped carrier. Where its own hole is spread and not trapped, that state takes the change of the one without it.", "As the Fermi level rises through the gap, the defect's charge goes from +1 to 0, then −1, then −2. (+1/0) lies 1.67 eV above the valence-band top and 3.55 eV below the conduction-band bottom. (0/−1) lies 2.26 eV above the valence-band top and 2.96 eV below the conduction-band bottom. (−1/−2) lies 2.89 eV above the valence-band top and 2.33 eV below the conduction-band bottom.", "Counting from the valence-band top, the study from r²SCAN's energies, in HSE06's gap of 4.5 eV, has (+1/0) at 1.31 eV; (0/−1) unsettled at 1.85 eV; (−1/−2) at 2.81 eV. That puts (+1/0) 3.22 eV and (−1/−2) 1.72 eV below HSE06's conduction-band bottom. That study's energy at a charge of −1 isn't plain r²SCAN's, whose self-interaction tends to spread a carrier. The trapped hole's energy is taken from its orbital, as calculated in the same structure without that carrier.", "At a charge of −2, it has 4 N at 2.22 Å, where In had 4 N at 2.07 to 2.11 Å. At a charge of −1, with one unpaired electron and 81% of the atoms' spin on one Ag and two N, it has 4 N at 2.14 to 2.21 Å, where In had 4 N at 2.07 to 2.11 Å. At a charge of 0, with two unpaired electrons and 80% of the atoms' spin on one Ag and three N, it has 4 N at 2.13 to 2.18 Å, where In had 4 N at 2.07 to 2.11 Å. At a charge of +1, with three unpaired electrons and 81% of the atoms' spin on four N and one Ag, it has 4 N at 2.14 Å, where In had 4 N at 2.07 to 2.11 Å.", "At a charge of +4 it can rearrange, but the best such structure that was found misses being stable by 0.27 eV where it comes nearest: it has 3 N at 1.94 to 2.12 Å, where In had 4 N at 2.07 to 2.11 Å (of which 1 N is now 2.86 Å away), and lies 0.8 Å off the site, and one N atom has moved 2.2 Å off its site, and two N have formed a bond of 1.14 Å.", "The defect's own relaxation in DD-RSH-CAM gained 0.34 eV at +4, 0.20 eV at +3, 1.05 eV at +2, 0.02 eV at +1, 0.02 eV at 0, 0.01 eV at −1 and 0.01 eV at −2. With self-interaction taken out, the study in r²SCAN traps a hole 2.81 eV from the valence-band top, at a charge of −1. Methods can differ by half an eV or more on such a carrier, even on one structure.", "At a charge of −1 the defect can capture an electron from the conduction-band bottom, which frees 2.33 eV. The atoms then move, by 1.0 amu^½ Å in mass-weighted distance, and give 0.54 eV to phonons, so the emission peaks at 1.79 eV. Of that relaxation, 0.23 eV is the correction for the cell's size, mostly for the ions' polarisation beyond it. The motion and its forces are only those within the cell. By the forces that set off that motion, the phonons' mean energy is 83 meV, and so the Huang–Rhys factor is 6.5. That makes the band 0.50 eV wide at half its height in the cold, and 0.52 eV at 300 K. The two states' parabolas cross 1.5 eV up, which is the classical barrier to capture without light. Any error in DD-RSH-CAM's gap passes into these energies. Stiff modes rule the phonons' mean energy, so the Huang–Rhys factor is a lower bound. This isn't the light of a transition within Ag's own d or f shells, which wasn't calculated. This hybrid's light, as it's calculated here, wasn't checked against measurement.", "Where Ag has a partly filled d or f shell, its levels are less sure, since its starting structures and spins come from semilocal functionals, and a hybrid too can misplace such a shell.", "The search can miss holes that are trapped on separate anions, and the hybrid was given a further start for them only where its notes say so, on one choice of atoms. So a state with several holes may lie lower than any here, by some tenths of an eV or more, which would move or add levels on the valence band's side."]}, "run_times": ["HSE06 single point, with a search for lower states, in our DFT code, 2 runs (64 atoms): 58 to 89 s each on 8 vCPUs (AMD EPYC).", "HSE06 relaxation, with a search for lower states, in our DFT code, 10 runs (64 atoms): 68 to 1,525 s each on 8 vCPUs (AMD EPYC, Intel Xeon).", "HSE06 band edges of the host in our DFT code (16 atoms): 20 s on 16 vCPUs (AMD EPYC).", "HSE06 relaxation of the host's own cell in our DFT code (16 atoms): 82 s on 8 vCPUs (Intel Xeon).", "HSE06 band edges of the host in our DFT code (16 atoms): 69 s on 8 vCPUs (Intel Xeon).", "DD-RSH-CAM single point, with a search for lower states, in our DFT code, 2 runs (64 atoms): 84 to 201 s each on 8 vCPUs (AMD EPYC).", "DD-RSH-CAM relaxation, with a search for lower states, in our DFT code, 9 runs (64 atoms): 85 to 1,498 s each on 8 vCPUs (AMD EPYC, Intel Xeon).", "DD-RSH-CAM band edges of the host in our DFT code (16 atoms): 29 s on 16 vCPUs (AMD EPYC).", "DD-RSH-CAM relaxation of the host's own cell in our DFT code (16 atoms): 123 s on 8 vCPUs (Intel Xeon).", "DD-RSH-CAM band edges of the host in our DFT code (16 atoms): 55 s on 8 vCPUs (Intel Xeon).", "HSE06 single point of a reference in our DFT code, 2 runs (1 atoms): 20 to 24 s each on 8 vCPUs (AMD EPYC).", "r²SCAN single point, with a search for lower states, in our DFT code, 5 runs (64 atoms): 17 to 194 s each on 8 vCPUs (AMD EPYC, Intel Xeon).", "r²SCAN single point of a reference in our DFT code, 2 runs (1 atoms): 5 to 7 s each on 8 vCPUs (AMD EPYC)."]}